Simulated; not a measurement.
{"step": "NH* → H* + N*", "face": "θ-CuAl₂(101)", "about": "Part of a network of reactions for the thermal atomic layer deposition of CuAl2 on itself. The slab was cut from the crystal at rev-vdW-DF2's lattice (a = 6.044, c = 4.870 Å), and is 6.3 Å thick, with its lowest 42% of atoms held and Al and Cu outermost. In rev-vdW-DF2 its surface energy is 20% above that of the lowest face that was tried, (001), at chemical potentials midway between those of the film's equilibria with its two neighbouring solids. In rev-vdW-DF2's tests of this slab with Cl, CO and an adatom, a finer k-mesh than the energies' moved an energy of adsorption by up to 0.03 eV (2.5%), a wider cell (where the site was the same) by 0.01 eV (1.1%), and more held layers by 0.11 eV (10.4%), where the percentages are of those energies' mean size. By rev-vdW-DF2's static energies this ending would take up more Al even at the film's Al-poor limit, so a lone fragment here binds to a face that would probably be partly covered. The film is taken to be this form of the crystal, though it may grow in another, or be amorphous.", "method": "Plane-wave PAW DFT in our DFT code. rev-vdW-DF2 made the structures and vibrations, from starts that learned potentials proposed, and r²SCAN+rVV10, optB88-vdW and RPBE are single points on those structures. optB88-vdW is close kin to rev-vdW-DF2, so their agreement shows little, and RPBE has no dispersion, so it binds large fragments too weakly. A star marks what is adsorbed. Each fragment is alone in its cell on a clean face, where a film that grows is crowded and rough. Energies are electronic, with no zero-point energy unless they say so. The slab is Al48Cu24, with its lowest 30 atoms held, in a cell of 1.41 nm² by 22.5 Å, with a dipole correction. Its k-mesh is 2×2 shifted for structures and 3×3 shifted for energies, which are extrapolated from a Gaussian smearing of 0.2 eV. Each energy had a search for lower electronic states. rev-vdW-DF2's also tested for a magnet, and the other methods have spin only where it found one. Wavenumbers are with the slab held still, so by the reduced mass the stretch of a bond to one of its atoms is too low, by up to about half where that atom is much the lighter. Reactants and products are each at their lowest found, and apart, from runs that aren't among those timed here. Atoms count as bonded within 1.22 times the sum of their covalent radii plus 0.1 Å, and hollows of different stacking aren't told apart.", "search": "The learned potential PET-MAD began 18 scans and 40 guesses with the bonds half made, and refined the lowest, which it also tried at 24 other places. Another learned potential climbed from 32 copies of the lowest tops. DFT tried 2 of the lowest paths, and a lower one may exist. Moves between sites and conformers are taken to be faster than the step. One calculator jumped between all these structures, which is the likely cause of any warning on its trajectory's energy.", "known_errors": ["Against 15 barriers of small molecules on Ru, Rh, Ir and NiAl, derived from measurements (three are those of functionals that match molecular beams, one of them RPBE), the mean absolute error was 0.41 eV (46% of the mean size) in rev-vdW-DF2, 0.50 (55%) in r²SCAN+rVV10, 0.35 (39%) in optB88-vdW and 0.16 (18%) in RPBE. On average rev-vdW-DF2 put the 7 from the gas 0.56 eV (77%) too low, the 5 splittings on the surface 0.29 eV (31%) too low and the 3 recombinations 0.28 eV (22%) too high. In rev-vdW-DF2, 29 differences between them of over 0.2 eV (0.87 on average) were 58% off, and 86% had the right sign. So rev-vdW-DF2 missed our pass mark (0.2 eV and 25%, with differences under 50% off and 85% right in sign). RPBE met it. Trends between faces are barely tested. No measured case had a halogen, a precursor or a large ligand, or was on Mo or a silicide.", "A random 162 steps were searched again on PET-MAD alone, about three times as hard and from another seed. In rev-vdW-DF2 its top was over 0.1 eV lower (about 14% of a typical barrier) in 24, and that much higher in 11. Only 10 of the lower ones were converged saddles that lead to the products, and those were at most 0.5 eV lower.", "As a test of the program alone, VASP made r²SCAN+rVV10 single points on the same structures for 1099 steps of smaller fragments without spin. Its barriers differed from our DFT code's by a mean 0.004 eV (0.6% of their mean size), and by at most 0.03."], "outcome": "The top is a saddle that was converged on DFT's forces, with a negative curvature along its mode. DFT relaxations from its two sides gave the structures before and after it. Those could stop at 0.05 eV/Å, so either may be a shelf and no true minimum.", "top_above_the_reactants_eV": {"rev-vdW-DF2": 1.3, "r²SCAN+rVV10": 1.45, "optB88-vdW": 1.3, "RPBE": 1.48, "range": "0.18 eV, 13% of their mean size (0.15 eV without RPBE)"}, "reaction_energy_eV": {"rev-vdW-DF2": -0.01, "r²SCAN+rVV10": -0.05, "optB88-vdW": -0.08, "RPBE": 0.26, "range": "0.34 eV, of values near zero (0.07 eV without RPBE)", "signs": "differ, but only by RPBE's"}, "rates": {"about": "By transition-state theory, at kT/h over the highest in free energy of the top and the two sides, with no tunnelling, diffusion or count of equivalent paths. Where two fragments meet, a constant is per site, and is to be multiplied by both coverages. The adsorbate's atoms vibrate harmonically on a rigid slab, with imaginary modes and those under 50 cm⁻¹ raised to that, which understates the entropy of what is loosely bound.", "°C": [200, 300, 400], "forward": {"rev-vdW-DF2_zero_point_change_to_the_top_eV": -0.2, "rev-vdW-DF2_prefactor_over_the_top_at_300_°C_per_s": "1.1e+13", "log10_rate_constant_per_s": {"rev-vdW-DF2": [1.3, 3.4, 4.9], "r²SCAN+rVV10": [-0.3, 2.1, 3.8], "optB88-vdW": [1.3, 3.4, 4.9], "RPBE": [-0.6, 1.8, 3.5], "range": [1.9, 1.6, 1.4], "range_without_RPBE": [1.6, 1.3, 1.1]}}, "backward": {"rev-vdW-DF2_zero_point_change_to_the_top_eV": -0.08, "rev-vdW-DF2_prefactor_over_the_top_at_300_°C_per_s": "1.1e+13", "log10_rate_constant_per_s": {"rev-vdW-DF2": [-0.1, 2.2, 3.9], "r²SCAN+rVV10": [-2.2, 0.5, 2.4], "optB88-vdW": [-1.0, 1.5, 3.3], "RPBE": [0.7, 2.9, 4.5], "range": [2.9, 2.4, 2.1], "range_without_RPBE": [2.1, 1.7, 1.5]}}}, "in_rev-vdW-DF2": {"apart": {"NH*": "N to 2 Al and 1 Cu", "H*": "H to 1 Al and 1 Cu", "N*": "N to 4 Al"}, "along_the_path": {"before": {"eV_against_the_top_on_the_structures_mesh": -1.18, "parting_N1–H2_Å": 1.03, "bonded": "N to 3 Al"}, "top": {"eV_against_the_top_on_the_structures_mesh": 0.0, "parting_N1–H2_Å": 1.63, "bonded": "N to 3 Al; H to 1 Cu"}, "after": {"eV_against_the_top_on_the_structures_mesh": -1.41, "parting_N1–H2_Å": 2.88, "bonded": "N to 4 Al; H to 1 Al and 1 Cu"}}, "at_the_top": {"bonds_to_the_slab_Å": {"N1–Al(s)": [1.85, 1.91, 1.93], "H2–Cu(s)": [1.76]}, "bader_charge_e": -2.3, "bader_charges_e": {"N1": -2.09, "H2": -0.21}, "work_function_eV": {"clean": 4.6, "with_it": 4.58}, "d_band_centre_of_the_bonded_atoms_when_clean_eV": -3.3, "largest_move_of_a_slab_atom_Å": 0.54, "wavenumbers_cm-1": "1077i 333 446 600 672 888", "structure_Å": "N1 0.00 0.00 -0.18; H2 1.54 0.19 0.34; Al(s) 1.02 -0.22 -1.79; Al(s) -1.04 1.52 -0.35; Al(s) -0.86 -1.69 0.00; Cu(s) 3.14 -0.23 -0.24"}}, "notes_on_the_results": {"doubts": ["N* moves an atom of the slab by 0.82 Å, so it doesn't simply lie on the face as that was cut."]}, "run_times": ["a search for a fragment's poses with the learned potential PET-MAD (74 atoms): 111 s on 16 vCPUs (AMD EPYC).", "a search for a step's saddles with the learned potential PET-MAD (74 atoms): 713 s on 16 vCPUs (AMD EPYC).", "rev-vdW-DF2 search for a saddle and its ends in our DFT code, with the learned potential PET-MAD choosing the steps (74 atoms): 299 s on 16 vCPUs (AMD EPYC).", "rev-vdW-DF2 relaxation of a slab in our DFT code (72 atoms): 53 s on 16 vCPUs (Intel Xeon).", "rev-vdW-DF2 single point on a slab in our DFT code, with a search for lower electronic states, 3 runs (72 to 74 atoms): 18 to 276 s each on 16 vCPUs (AMD EPYC, Intel Xeon).", "r²SCAN+rVV10 single point on a slab in our DFT code, with a search for lower electronic states, 2 runs (72 to 74 atoms): 99 to 152 s each on 16 vCPUs (AMD EPYC, Intel Xeon).", "optB88-vdW single point on a slab in our DFT code, with a search for lower electronic states, 2 runs (72 to 74 atoms): 28 to 44 s each on 16 vCPUs (AMD EPYC, Intel Xeon).", "RPBE single point on a slab in our DFT code, with a search for lower electronic states, 2 runs (72 to 74 atoms): 21 to 96 s each on 16 vCPUs (AMD EPYC, Intel Xeon).", "searches for saddles and their ends with a learned potential, and not DFT (74 atoms): 15 s on one shared H100.", "rev-vdW-DF2 force constants of an adsorbate by finite differences in our DFT code (74 atoms): 145 s on 16 vCPUs (AMD EPYC)."]}